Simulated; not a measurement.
{"film": "amorphous In–Zn oxide (In:Zn = 2:1)", "defect": "one added H", "series": "Added H atoms in amorphous In–Zn oxide (In:Zn = 2:1), from site to site", "method": "Plane-wave PAW DFT in our DFT code, at the one k-point (¼, ¼, ¼) and at the film's own fixed lattice. r²SCAN found the structures, with the middle of a smooth cutoff at 330 eV in the searches and then at 540 eV. HSE06, DD-PBE0 and HISS are single points at those structures, at 510 eV. DD-PBE0 has 1/ε∞ = 0.246 of exact exchange, by the film's calculated ε∞, and HISS is a double range-separated hybrid. An even number of electrons was relaxed without spin, and then tested for a lower magnetic state in r²SCAN, but in the hybrids only at saddles with a narrow gap. \"HSE06, relaxed\" is no single point, but has each structure converged again in HSE06. At each charge DFT relaxed starting structures about the site, and for a full shell that stayed there a learned potential proposed more. The lowest form at the site was taken, which needn't be the lowest in the cell. Where hops were searched, it then settled, step by step, into any lower minimum that it reaches with its electrons kept, either over less than 0.2 eV or, if that minimum is no hop away, by a way no higher than its lowest hop. Values are for the settled form unless they say otherwise. H was searched throughout one sphere, of radius 3.5 Å about an O, so its forms lie at different places. At +1 it's a hydroxyl. At −1 it was searched as H⁻ on metal, and separately as a hydroxyl beside two electrons that metals trap within 4.2 Å of the H, and a level takes the lower of those in each method unless it says otherwise. That second search mostly began by drawing two metals together as the O between them made way. It had no learned potential, hops or settling, so how fast its form arises is unknown, and charge 0 wasn't started from it. A hop moves an O or H by over 1.5 Å to another site, or changes what an H is bonded to. It keeps any trapped electrons at every minimum and saddle on its way, and in r²SCAN has a barrier back of at least 0.15 eV. Its barrier is r²SCAN's highest saddle over the start, with no zero-point energy or correction for images. Where it has several, those within 0.1 eV of that one were tested too, and some lower ones, as where its prefactor is large. Its rate adds the waiting time over any of them that lengthens the wait by a quarter or more in some method. An untested one may still be the slowest. A rate is along that one way, and counts no time in any minimum but the start. A hop's end may fall further. A single hop may be undone, so these aren't the activation energies of diffusion. Climbing-image nudged elastic bands (NEBs) ran towards the likeliest neighbouring minima. A saddle was sought at each hump, and any that converged was relaxed down both sides, until saddles, or NEBs with no hump, joined the two ends, or a few rounds had run. The lowest hops found are given, with each sort of end in turn. Rates are from harmonic transition-state theory with quantum modes and no thermal expansion, times Skodje and Truhlar's tunnelling factor for a parabolic barrier. A prefactor is one saddle's rate divided by exp(−barrier/kT), so it includes the zero-point energy, which the barrier leaves out. Every method's rate has r²SCAN's prefactor, in which any other mode within 15 cm⁻¹ of zero counts as 15. The modes are the whole cell's, at the lower cutoff. Structures and charges are r²SCAN's. In, Ga and Zn count as bonded to O within 2.65, 2.35 and 2.5 Å, and to H within 2.45, 2.2 and 2.25. A bond to O is broken or made if it passes that by 0.15 Å on both sides. Coordinates are in Å from the O, the vacant site, the H or the middle of two H.", "film's_making": "The film is modelled by 8 cubic, periodic and stoichiometric cells of 168 atoms, with no surface and no hydrogen of their own. A learned potential cooled each from a melt, at 30 K/ps from 1,900 to 700 K, at no pressure. Most compositions were cooled more slowly, but those like this one then tend to crystallise. r²SCAN relaxed the cells to zero pressure, though a cube keeps a shear stress of about 1 GPa, and aged them: it put a vacancy (neutral, and +2) or a proton at each O, or a hydride beside each metal atom, relaxed, undid that and relaxed again, and kept any form that was over 0.04 eV lower with no O–O or metal–metal bond. A wider search can still find lower ones. A sputtered or ALD film isn't made so, and its structure may differ.", "known_errors": "At 34 sites r²SCAN's search was repeated with twice the effort and another seed. Of their 50 lowest barriers, 37 stayed within 0.05 eV. The rest moved by a median of 24%, and three several-fold, mostly as the defect began in another form. At the full cutoff and with opposite finite differences, 12 hops' r²SCAN prefactors moved by 0.08 of a decade (root mean square; 20%), but the harmonic approximation itself wasn't tested. Converged again in cells eight times as large, in r²SCAN at the lower cutoff, 61 barriers moved by 0.10 eV (root mean square; 12% of their mean), and most where the defect rearranges the film widely. Nine more had saddles whose filled level lay over r²SCAN's conduction edge or within 0.3 eV of it, and at least four of those ionised. Even with their electrons kept at the defect, the nine fell by 25% on average (17% in HSE06 at those structures), and two by over 75%. At the same structures, 31 r²SCAN barriers differed in VASP by 0.05 eV (root mean square; 6%). Against the RPA at the same structures, 36 barriers of defects with H were on average 12% lower in r²SCAN, and 7 to 8% in HSE06 and DD-PBE0, while HISS's scattered by 12%. For 24 of bare vacancies, the root mean square difference was 5% in HSE06 and DD-PBE0, 10% in r²SCAN and 14% in HISS. ", "lab_check": "We found no measurement of single hops in a film, or of H⁻'s, so only H⁺'s long-range diffusion was tested. For H⁺ in crystalline In₂O₃, HSE06's diffusivity at 450 °C was 6 times the measured one, within our bar of 30 times, but its activation energy was 44% (0.21 eV) too high, which misses our bar of 25%. In amorphous InGaZnO₄, HSE06's diffusivity (a geometric mean of eight cells) was off from four measured ones by a factor of 12 (from the logarithms' root mean square), within the bar of 30, being about 12 times too low at 100 °C and 19 times too high at 400. Its activation energy was 54% (0.44 eV) over the slope through those four, which misses the bar of 25%, and the other methods' were 46 to 68% over. The search was widened after the first comparison, in which HSE06 had a factor of 14 and 61%. The four are from one study, by way of a later paper's figure, of films rich in H whose ratio we took to be 1:1:1, and don't lie on one line: deuterium's slope up to 200 °C is 0.89 eV, and H's from 300 °C is 1.29. In crystalline ZnO, where we set no bar as measured slopes disagree, HSE06's diffusivity at 300 °C was about 85 times two measured ones, which traps may lower. Models of films' anneals and transistors' drift that were built on like calculations have missed their tests against measurements.", "cell": {"atoms": "In48 Zn24 O96", "side_Å": 13.08, "film's_density_g/cm³": 6.48}, "site": "cell 8, site 105, an O that was chosen at random, apart from its cell's others", "charges": [{"charge": "+1", "start": {"hydrogen_is": "a hydroxyl", "hydrogen": [{"nearest_O_Å": 0.978, "next_O_Å": 1.97, "between_those_O_Å": 2.82, "nearest_O's_metals": "Zn at 2.13 Å (5 O), In at 2.17 Å (6 O), In at 2.27 Å (6 O)", "Bader_charge_e": 0.6}]}, "search": "15 relaxations at neighbouring places, 27 NEBs and 33 saddles", "hops": [{"hop": "the proton moves to another O", "saddles_on_the_way": 2, "H_moves_Å": [2.88], "film's_change": {"furthest_move": "O by 0.61 Å", "move_over_0.5_Å": "2 O", "bonds_broken": "1 In–O", "bonds_made": "1 Zn–O"}, "saddle": {"its_unstable_mode_moves_most": "H", "hydrogen": [{"nearest_O_Å": 1.173, "next_O_Å": 1.27, "between_those_O_Å": 2.42, "nearest_O's_metals": "Zn at 2.02 Å (4 O), In at 2.15 Å (6 O), In at 2.30 Å (6 O)", "Bader_charge_e": 0.6}], "atoms_within_3.5_Å_of_the_moving_H_xyz": "H 0.00 0.00 0.00; O -0.37 0.01 -1.11; O 0.23 -0.30 1.21; Zn -2.09 -0.29 -0.10; In 1.40 -1.81 0.39; Zn -0.79 1.01 2.39; O -2.36 1.07 1.23; Zn 0.76 2.87 -0.15; O 1.81 1.84 -1.63; In 0.34 0.99 -2.89; In -0.55 -1.89 -2.40; O 0.33 -3.03 -0.93; O 2.87 -1.09 -1.02; O -2.50 -1.70 1.37; In 3.22 0.90 -0.28; O -2.61 -1.70 -1.44; In -0.85 -1.88 2.79", "imaginary_wavenumber_cm⁻¹": 838}, "end": {"hydrogen_is": "a hydroxyl", "hydrogen": [{"nearest_O_Å": 0.967, "next_O_Å": 2.05, "between_those_O_Å": 2.67, "nearest_O's_metals": "Zn at 2.06 Å (5 O), In at 2.13 Å (6 O), In at 2.41 Å (6 O)", "Bader_charge_e": 0.56}]}, "end_over_the_start_eV": {"r²SCAN": 0.57, "HSE06": 0.54, "DD-PBE0": 0.54, "HISS": 0.49, "HSE06, relaxed": 0.53}, "barrier_eV": {"r²SCAN": 0.82, "HSE06": 0.79, "DD-PBE0": 0.8, "HISS": 0.8}, "barrier's_range_across_methods": {"eV": 0.03, "percent_of_their_mean": 4}, "zero-point_change_eV": -0.12, "other_saddles_that_slow_it": [{"over_r²SCAN's_highest_eV": {"r²SCAN": -0.28, "HSE06": -0.23, "DD-PBE0": -0.24, "HISS": -0.23}, "imaginary_wavenumber_cm⁻¹": 188, "zero-point_change_eV": -0.03, "prefactor_THz": {"100 °C": 16.0, "250 °C": 15.0, "400 °C": 16.0}}], "rates": {"100 °C": {"prefactor_THz": 1500.0, "log10_of_the_rate_per_second": {"r²SCAN": 4.1, "HSE06": 4.5, "DD-PBE0": 4.4, "HISS": 4.3}, "range_in_decades": 0.4, "H's_rate_over_D's": 4.2}, "250 °C": {"prefactor_THz": 500.0, "log10_of_the_rate_per_second": {"r²SCAN": 6.8, "HSE06": 7.0, "DD-PBE0": 7.0, "HISS": 6.9}, "range_in_decades": 0.2, "H's_rate_over_D's": 2.8}, "400 °C": {"prefactor_THz": 280.0, "log10_of_the_rate_per_second": {"r²SCAN": 8.3, "HSE06": 8.4, "DD-PBE0": 8.4, "HISS": 8.3}, "range_in_decades": 0.1, "H's_rate_over_D's": 2.2}}, "notes": ["At the saddle, a run in relaxed HSE06 failed.", "Its rates, and H's over D's (in r²SCAN), count the other saddle given too, while the barrier and the prefactor beside them are those of r²SCAN's highest alone. A height over it is from single points at both saddles, as the search left them, with spin tested only at a narrow gap."]}, {"hop": "the proton moves to another O", "saddles_on_the_way": 4, "H_moves_Å": [3.45], "film's_change": {"furthest_move": "Zn by 0.99 Å", "move_over_0.5_Å": "1 Zn, 1 O and 1 In", "bonds_broken": "2 In–O and 1 Zn–O", "bonds_made": "1 In–O and 1 Zn–O"}, "saddle": {"its_unstable_mode_moves_most": "H", "hydrogen": [{"nearest_O_Å": 1.221, "next_O_Å": 1.24, "between_those_O_Å": 2.41, "nearest_O's_metals": "Zn at 1.99 Å (4 O), In at 2.06 Å (6 O), In at 2.19 Å (6 O)", "Bader_charge_e": 0.59}], "atoms_within_3.5_Å_of_the_moving_H_xyz": "H 0.00 0.00 0.00; O 1.09 0.47 0.27; O -1.07 -0.59 0.24; In 0.53 -0.89 1.88; Zn -0.63 1.50 -1.77; O -1.04 2.22 0.01; Zn 0.45 2.06 1.28; Zn -2.29 0.87 0.99; In 2.49 -0.53 -0.87; O -0.44 0.81 2.64; O 1.73 -2.17 0.70; In -1.70 -2.01 -1.13; O 1.15 1.06 -2.43; O -1.35 -0.36 -2.67; O 1.39 -1.87 -2.07", "imaginary_wavenumber_cm⁻¹": 1041}, "end": {"hydrogen_is": "a hydroxyl", "hydrogen": [{"nearest_O_Å": 0.976, "next_O_Å": 2.1, "between_those_O_Å": 2.84, "nearest_O's_metals": "In at 2.11 Å (5 O), Zn at 2.15 Å (6 O), In at 2.35 Å (6 O)", "Bader_charge_e": 0.57}]}, "end_over_the_start_eV": {"r²SCAN": 0.71, "HSE06": 0.67, "DD-PBE0": 0.67, "HISS": 0.63, "HSE06, relaxed": 0.65}, "barrier_eV": {"r²SCAN": 0.98, "HSE06": 0.96, "DD-PBE0": 0.97, "HISS": 1.01, "HSE06, relaxed": 0.95}, "barrier's_range_across_methods": {"eV": 0.06, "percent_of_their_mean": 6}, "zero-point_change_eV": -0.1, "rates": {"100 °C": {"prefactor_THz": 1700.0, "log10_of_the_rate_per_second": {"r²SCAN": 2.0, "HSE06": 2.3, "DD-PBE0": 2.2, "HISS": 1.6, "HSE06, relaxed": 2.4}, "range_in_decades": 0.8, "H's_rate_over_D's": 4.7}, "250 °C": {"prefactor_THz": 550.0, "log10_of_the_rate_per_second": {"r²SCAN": 5.3, "HSE06": 5.5, "DD-PBE0": 5.4, "HISS": 5.0, "HSE06, relaxed": 5.6}, "range_in_decades": 0.6, "H's_rate_over_D's": 3.0}, "400 °C": {"prefactor_THz": 310.0, "log10_of_the_rate_per_second": {"r²SCAN": 7.1, "HSE06": 7.3, "DD-PBE0": 7.2, "HISS": 6.9, "HSE06, relaxed": 7.4}, "range_in_decades": 0.4, "H's_rate_over_D's": 2.4}}}, {"hop": "the proton moves to another O", "saddles_on_the_way": 5, "at_the_highest": "H turns on its O", "H_moves_Å": [4.79], "film's_change": {"furthest_move": "O by 0.70 Å", "move_over_0.5_Å": "1 O", "bonds_made": "1 Zn–O"}, "saddle": {"its_unstable_mode_moves_most": "H", "hydrogen": [{"nearest_O_Å": 0.97, "next_O_Å": 2.06, "between_those_O_Å": 2.8, "nearest_O's_metals": "Zn at 2.04 Å (4 O), Zn at 2.13 Å (4 O), In at 2.18 Å (5 O)", "Bader_charge_e": 0.58}], "atoms_within_3.5_Å_of_the_moving_H_xyz": "H 0.00 0.00 0.00; O 0.01 0.66 0.71; O -0.93 -0.04 -1.84; Zn 0.80 2.03 -0.71; In -1.89 -1.39 -0.56; In -1.62 0.76 2.15; Zn 1.36 1.22 2.14; O 1.81 0.93 -1.99; O -2.90 -0.02 0.80; O -0.59 -2.95 0.19; O 2.46 -1.78 0.48; In 2.97 -0.56 -1.09; O 1.87 2.63 0.85; Zn 1.31 -3.05 -0.45; O -0.54 2.88 -1.68; In 0.46 -0.10 -3.40; O 1.56 -2.11 -2.24", "imaginary_wavenumber_cm⁻¹": 377}, "end": {"hydrogen_is": "a hydroxyl", "hydrogen": [{"nearest_O_Å": 1.011, "next_O_Å": 1.7, "between_those_O_Å": 2.7, "nearest_O's_metals": "Zn at 2.10 Å (5 O), In at 2.25 Å (5 O), Zn at 2.25 Å (4 O), In at 2.52 Å (6 O)", "Bader_charge_e": 0.62}]}, "end_over_the_start_eV": {"r²SCAN": 0.53, "HSE06": 0.5, "DD-PBE0": 0.5, "HISS": 0.43, "HSE06, relaxed": 0.49}, "barrier_eV": {"r²SCAN": 1.04, "HSE06": 0.99, "DD-PBE0": 1.0, "HISS": 0.9, "HSE06, relaxed": 0.98}, "barrier's_range_across_methods": {"eV": 0.15, "percent_of_their_mean": 15}, "zero-point_change_eV": 0.0, "other_saddles_that_slow_it": [{"over_r²SCAN's_highest_eV": {"r²SCAN": -0.08, "HSE06": -0.05, "DD-PBE0": -0.04, "HISS": 0.03}, "imaginary_wavenumber_cm⁻¹": 794, "zero-point_change_eV": -0.11, "prefactor_THz": {"100 °C": 330.0, "250 °C": 140.0, "400 °C": 85.0}}], "rates": {"100 °C": {"prefactor_THz": 15.0, "log10_of_the_rate_per_second": {"r²SCAN": -0.9, "HSE06": -0.3, "DD-PBE0": -0.3, "HISS": 1.0, "HSE06, relaxed": -0.1}, "range_in_decades": 1.9, "H's_rate_over_D's": 1.5}, "250 °C": {"prefactor_THz": 17.0, "log10_of_the_rate_per_second": {"r²SCAN": 3.2, "HSE06": 3.6, "DD-PBE0": 3.6, "HISS": 4.5, "HSE06, relaxed": 3.7}, "range_in_decades": 1.3, "H's_rate_over_D's": 1.4}, "400 °C": {"prefactor_THz": 17.0, "log10_of_the_rate_per_second": {"r²SCAN": 5.4, "HSE06": 5.8, "DD-PBE0": 5.7, "HISS": 6.4, "HSE06, relaxed": 5.8}, "range_in_decades": 1.0, "H's_rate_over_D's": 1.4}}, "notes": ["Its rates, and H's over D's (in r²SCAN), count the other saddle given too, while the barrier and the prefactor beside them are those of r²SCAN's highest alone. A height over it is from single points at both saddles, as the search left them, with spin tested only at a narrow gap. Relaxed HSE06 takes HSE06's."]}]}, {"charge": "−1", "start": {"hydrogen_is": "H on metal", "hydrogen": [{"nearest_O_Å": 2.425, "its_metals": "In at 1.83 Å (5 O), In at 2.08 Å (5 O), In at 2.37 Å (6 O)", "Bader_charge_e": -0.44}]}, "search": "42 relaxations at neighbouring places, 32 NEBs and 45 saddles", "ionising": "It can give electrons to the conduction band, as it becomes a hydroxyl. In r²SCAN the lowest such way found has its top 0.44 eV over the start. That is only an upper bound, and has no rate, since the band lies well over its true edge at this k-point.", "hops": [{"hop": "H moves among the metals", "saddles_on_the_way": 1, "H_moves_Å": [1.75], "film's_change": {"furthest_move": "O by 2.11 Å", "move_over_0.5_Å": "7 O, 1 Zn and 1 In", "bonds_broken": "4 In–O and 4 Zn–O", "bonds_made": "4 In–O and 3 Zn–O"}, "saddle": {"its_unstable_mode_moves_most": "O", "hydrogen": [{"nearest_O_Å": 2.503, "its_metals": "In at 1.78 Å (4 O), In at 2.05 Å (5 O)", "Bader_charge_e": -0.4}], "moving_O's_metals": "Zn at 1.83 Å (4 O), Zn at 1.87 Å (4 O), Zn at 1.89 Å (4 O)", "atoms_within_3.5_Å_of_the_moving_O_xyz": "O 0.00 0.00 0.00; Zn -0.89 1.60 -0.06; Zn 1.75 -0.61 -0.23; Zn -0.76 -1.58 0.70; O -2.07 -1.87 -0.70; O 0.83 -2.66 0.96; O 0.37 2.87 -0.91; O 2.80 0.86 -1.05; O 2.69 -0.43 1.56; O -1.83 1.91 1.70; Zn -1.92 -1.29 -2.44; O -2.16 -1.63 2.09; O 2.31 -2.10 -1.47; In 1.62 2.00 -2.35", "imaginary_wavenumber_cm⁻¹": 102}, "end": {"hydrogen_is": "H on metal", "hydrogen": [{"nearest_O_Å": 2.546, "its_metals": "In at 1.95 Å (4 O), In at 2.04 Å (6 O)", "Bader_charge_e": -0.46}]}, "end_over_the_start_eV": {"r²SCAN": -1.1, "HSE06": -0.85, "DD-PBE0": -0.87, "HISS": -0.7, "HSE06, relaxed": -0.85}, "barrier_eV": {"r²SCAN": 0.22, "HSE06": 0.19, "DD-PBE0": 0.19, "HISS": 0.06, "HSE06, relaxed": 0.2}, "barrier's_range_across_methods": {"eV": 0.16, "percent_of_their_mean": 90}, "zero-point_change_eV": 0.03, "rates": {"100 °C": {"prefactor_THz": 1.9, "log10_of_the_rate_per_second": {"HSE06": 9.7, "DD-PBE0": 9.7, "HSE06, relaxed": 9.6}, "range_in_decades": 0.1, "H's_rate_over_D's": 1.0}, "250 °C": {"prefactor_THz": 2.3, "log10_of_the_rate_per_second": {"HSE06": 10.5, "DD-PBE0": 10.5, "HSE06, relaxed": 10.5}, "range_in_decades": 0.0, "H's_rate_over_D's": 1.0}, "400 °C": {"prefactor_THz": 2.6, "log10_of_the_rate_per_second": {"HSE06": 11.0, "DD-PBE0": 11.0, "HSE06, relaxed": 10.9}, "range_in_decades": 0.0, "H's_rate_over_D's": 1.0}}, "notes": ["At the saddle, in r²SCAN, the highest filled level lies over the conduction edge or within 0.3 eV of it, so in a larger cell the band may take its electrons.", "No rate is given where the highest saddle counted, with its zero-point energy, is under 2kT, or where it would pass kT/h, as the theory then fails."]}, {"hop": "H moves among the metals", "saddles_on_the_way": 1, "H_moves_Å": [4.63], "film's_change": {"furthest_move": "O by 0.96 Å", "move_over_0.5_Å": "1 O", "bonds_broken": "1 In–O", "bonds_made": "1 In–O"}, "saddle": {"its_unstable_mode_moves_most": "O", "hydrogen": [{"nearest_O_Å": 2.446, "its_metals": "Zn at 1.76 Å (3 O), In at 2.10 Å (6 O), In at 2.31 Å (5 O)", "Bader_charge_e": -0.48}], "moving_O's_metals": "In at 2.01 Å (5 O), In at 2.10 Å (6 O), In at 2.14 Å (6 O), In at 2.62 Å (6 O)", "atoms_within_3.5_Å_of_the_moving_O_xyz": "O 0.00 0.00 0.00; In 1.57 0.46 1.16; In -0.79 -1.55 1.18; In -1.56 0.25 -1.45; H 1.61 -1.81 0.72; In 1.67 -1.49 -1.36; O -0.21 -1.11 -2.36; O -2.41 -1.39 -0.32; O 3.03 0.05 -0.30; O 0.76 -0.86 2.82; O -1.95 -0.18 2.37; O 0.76 2.17 2.07; O -0.23 -3.19 -0.14; O -2.59 1.88 -0.54; O -0.64 1.69 -2.75", "imaginary_wavenumber_cm⁻¹": 40}, "end": {"hydrogen_is": "H on metal", "hydrogen": [{"nearest_O_Å": 2.474, "its_metals": "In at 1.80 Å (5 O), Zn at 1.90 Å (4 O)", "Bader_charge_e": -0.39}]}, "end_over_the_start_eV": {"r²SCAN": -0.55, "HSE06": -0.52, "DD-PBE0": -0.52, "HISS": -0.56, "HSE06, relaxed": -0.51}, "barrier_eV": {"r²SCAN": 0.26, "HSE06": 0.28, "DD-PBE0": 0.28, "HISS": 0.34}, "barrier's_range_across_methods": {"eV": 0.09, "percent_of_their_mean": 29}, "zero-point_change_eV": -0.04, "rates": {"100 °C": {"prefactor_THz": 26.0, "log10_of_the_rate_per_second": {"r²SCAN": 9.9, "HSE06": 9.6, "DD-PBE0": 9.6, "HISS": 8.8}, "range_in_decades": 1.2, "H's_rate_over_D's": 1.1}, "250 °C": {"prefactor_THz": 22.0, "log10_of_the_rate_per_second": {"r²SCAN": 10.8, "HSE06": 10.6, "DD-PBE0": 10.6, "HISS": 10.0}, "range_in_decades": 0.8, "H's_rate_over_D's": 1.1}, "400 °C": {"prefactor_THz": 21.0, "log10_of_the_rate_per_second": {"r²SCAN": 11.4, "HSE06": 11.2, "DD-PBE0": 11.2, "HISS": 10.7}, "range_in_decades": 0.6, "H's_rate_over_D's": 1.1}}, "notes": ["At the saddle, a run in relaxed HSE06 failed."]}]}], "note_on_the_runs": "A run of rough relaxations has up to four, with the time of all and the steps of the longest.", "run_times": ["rough r²SCAN relaxations of a search, in our DFT code, 10 runs (169 atoms): 256 to 1,802 s each on 4 vCPUs (AMD EPYC, Intel Xeon).", "rough r²SCAN bands, with their saddles and descents, in our DFT code, 59 runs (169 atoms): 137 to 2,095 s each on 8 vCPUs (AMD EPYC, Intel Xeon).", "r²SCAN saddle search and single point, in our DFT code, 6 runs (169 atoms): 230 to 461 s each on 8 vCPUs (AMD EPYC).", "single points in HSE06, DD-PBE0, HISS, with the search for lower states, in our DFT code, 6 runs (169 atoms): 38 to 52 s each on one H200.", "r²SCAN relaxation and single point, in our DFT code, 5 runs (169 atoms): 233 to 293 s each on 8 vCPUs (AMD EPYC).", "HSE06 relaxation and single point, in our DFT code, 2 runs (169 atoms): 21 to 26 s each on one H200.", "the whole cell's rough r²SCAN force constants, by finite differences, in our DFT code, 4 runs (169 atoms): 178 to 200 s each on one H200.", "the whole cell's rough r²SCAN force constants, by finite differences, in our DFT code, 5 runs (169 atoms): 193 to 256 s each on one H100.", "single points in HSE06, DD-PBE0, HISS, with the search for lower states, in our DFT code, 4 runs (169 atoms): 40 to 117 s each on one H100.", "HSE06 saddle search and single point, in our DFT code (169 atoms): 27 s on one H200.", "HSE06 saddle search and single point, in our DFT code, 2 runs (169 atoms): 29 to 37 s each on one H100.", "HSE06 relaxation and single point, in our DFT code, 3 runs (169 atoms): 22 to 27 s each on one H100.", "rough r²SCAN relaxations of a search, in our DFT code, 6 runs (169 atoms): 79 to 401 s each on 8 vCPUs (AMD EPYC).", "single points in r²SCAN, HSE06, DD-PBE0, HISS, with the search for lower states, in our DFT code, 4 runs (169 atoms): 46 to 62 s each on one H100."]}